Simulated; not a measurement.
{"formula": "PtS", "space_group": "P4_2/mmc", "property": "point defect", "of": {"defect": "As on S's site"}, "method": {"name": "HSE06 supercell at one k-point, with the atoms held where r²SCAN left them after a search in PBEsol, and corrected for its size", "program": "VASP 6.6.1, with our DFT code for the band gap and the permittivities, and pydefect 0.10.1 for the correction", "known_error": "Only two deep acceptors' levels were checked, which were 0.06 and 0.13 eV deeper than measured."}, "notes": ["Charges from +1 to −1 were calculated, in a supercell of 48 atoms whose images lie 9.9 Å apart. There, at one k-point, VASP relaxed seven defect structures with PBEsol, and then, with r²SCAN, the best at each charge that the defect held. A relaxation stops, often at its first step in the second functional, once it is predicted to gain under 4 meV more in the first or 8 meV in the second, and that gain is counted. One that runs out of steps may have up to 50 meV left. The size correction (after Kumagai and Oba) uses a static permittivity of 12.3 to 16.5 by axis.", "Only the nearest neighbours are listed, so longer bonds may be left out."], "caution": "Some of these results are doubtful; see the notes after them.", "values": {"host_band_gap_eV": 1.66, "stable_charges": [0, -1], "further_charges_may_be_stable": true, "transition_levels": [{"charges": "0/-1", "above_valence_band_eV": null, "below_conduction_band_eV": null}]}, "structure": {"cell": {"a": 3.495, "c": 6.112}, "sites": [["Pt", "2c", 0, 0.5, 0], ["S", "2e", 0, 0, 0.25]], "relaxed_in": "r²SCAN", "starting_structure": "a measured one from the Crystallography Open Database"}, "ground_state": {"method": "r²SCAN", "program": "our DFT code", "energy_above_hull_meV_per_atom": 0, "magnetic_order": "none"}, "notes_on_the_results": {"notes": ["VASP then ran HSE06 on three of the defect's structures and on the perfect cell, with the atoms held. Those are the states that were stable in r²SCAN or might become so, and the hybrid hasn't tested any other charge. The valence-band top is the perfect cell's highest level, moved by r²SCAN's step from its k-point to the true top, and the gap of 1.7 eV is HSE06's by our DFT code. These values leave out spin–orbit coupling, which narrows the ground state's gap by 0.09 eV.", "A carrier that is widely spread in r²SCAN isn't shown to be localised in the hybrid. In so small a cell its exchange with itself and the size correction then make its level too deep, so that isn't settled. In our tests such acceptors came out 0.15 to 0.35 eV deeper than measured.", "A charge of +1 isn't counted, since its last carriers may belong to the host, and stay near the defect only in so small a cell. But it may be a real state of the defect.", "As the Fermi level rises through the gap, the defect's charge seems to go from +1 to 0, then −1. (+1/0) isn't settled, and came out 0.03 eV above the valence-band top and 1.62 eV below the conduction-band bottom. (0/−1) isn't settled, and came out 0.32 eV above the valence-band top and 1.33 eV below the conduction-band bottom.", "Counting from the valence-band top, the study from r²SCAN's energies, in the same gap, has (0/−1) shallow, about 0.077 eV from its own band's edge by a hydrogen-like model.", "At a charge of −1, it has 4 Pt at 2.38 Å, where S had 4 Pt at 2.32 Å. At a charge of 0, with one unpaired electron and 53% of the atoms' spin on one As, four Pt and one S, it has 4 Pt at 2.35 to 2.38 Å, where S had 4 Pt at 2.32 Å. At a charge of +1, it has 4 Pt at 2.35 to 2.38 Å, where S had 4 Pt at 2.32 Å.", "The remaining notes are on the crystal's structure and ground state.", "Learned potentials relaxed some other structures of this formula and put them higher, and DFT didn't calculate them, so one may still be lower.", "At its size, the gap in r²SCAN is typically 20 to 40% too narrow, by our tests, and can be under half the real one."]}, "run_times": {"this_property": ["Our DFT code, r²SCAN single point (4 atoms, 128 k-points): 1 s on 4 vCPUs (AMD EPYC).", "Our DFT code, HSE06 single point with band energies (4 atoms, 216 k-points, bands at 2 k-points): 30 s on 16 vCPUs (AMD EPYC).", "Our DFT code, r²SCAN single point with band energies (4 atoms, 405 k-points, bands at 4 k-points): 3 s on 4 vCPUs (AMD EPYC).", "Our DFT code, r²SCAN DFPT Γ-point phonons, permittivity and Born charges with their ground state (4 atoms, 486 k-points, 800-point k-mesh for the field's response in a reduced basis): 63 s on 16 vCPUs (AMD EPYC).", "pydefect, finite-size charge corrections, 8 runs: 2 to 3 s each on 4 vCPUs, summing to 18 s.", "Its runs, timed or not, include those on the perfect crystal, and the semilocal search for the defect's structures."]}}